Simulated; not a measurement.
{"formula": "KAsS3", "space_group": "P2_1", "property": "spin–orbit splittings at the band edges", "method": {"name": "r²SCAN with spin–orbit coupling", "program": "dft", "known_error": "In our tests on 11 semiconductors with no atom heavier than tellurium, r²SCAN's split-off energies were typically 5% under the measured ones (in Carrier and Wei, arXiv:cond-mat/0403409), while its gaps are usually too narrow, and its spin splittings have had only one test against measurement (Sakano et al., arXiv:1205.3005)."}, "notes": ["The bands, and so the gap, were made self-consistent with spin–orbit coupling, with no atom moved.", "Coordinates of k are in the reciprocal axes of the conventional cell.", "The remaining notes are on the crystal's structure and ground state.", "The gap in r²SCAN+rVV10 is typically 20 to 30% too narrow, by our tests."], "structure": {"cell": {"a": 4.606, "b": 7.442, "c": 7.674, "beta": 98.87}, "sites": [["K", "2a", 0.0523, 0, 0.1839], ["As", "2a", 0.2751, 1.0218, 0.7556], ["S", "2a", 0.0974, 0.3729, 0.4314], ["S", "2a", 0.4102, 0.5684, 0.4565], ["S", "2a", 0.4836, 0.8117, 0.9199]], "relaxed_in": "r²SCAN+rVV10", "starting_structure": "a calculated one from the Alexandria database"}, "values": {"r²SCAN_gap_without_the_coupling_eV": 2.09, "r²SCAN_gap_with_the_coupling_eV": 2.05, "valence_top_at": "near k = (0.34, 0, 0.4)", "conduction_bottom_at": "near k = (0.32, 0, −0.48)", "valence_spin_splitting_meV": 38, "conduction_spin_splitting_meV": 32}, "ground_state": {"method": "r²SCAN+rVV10", "program": "dft", "energy_above_hull_meV_per_atom": 0, "magnetic_order": "none"}, "notes_on_the_results": {"notes": ["Without the coupling, neither edge is a threefold level that lies clear of the other bands, so no split-off energy is given.", "Spins at the valence edge: the band's two branches lie 38 meV apart, with their spins roughly along [1 0 0]. The edge is a valley away from the k-points at which time reversal makes them meet, so it has no linear coefficient. Of such points the band comes nearest to the edge at the zone-boundary point k = (0.5, 0, 0), 24 meV lower, near which its branches part by 2αk, with α of 0.06 eV Å along [1 0 −3] and next to nothing across it.", "Spins at the conduction edge: the band's two branches lie 32 meV apart, with their spins roughly along [3 0 1]. The edge is a valley away from the k-points at which time reversal makes them meet, so it has no linear coefficient. Of such points the band comes nearest to the edge at the zone-boundary point k = (0.5, 0, 0), 20 meV higher, near which its branches part by 2αk, with α of 0.24 eV Å roughly along [3 0 1], 0.08 along [0 1 0], and next to nothing at right angles to both."]}, "run_times": {"this_property": ["r²SCAN single point, 2 runs (10 atoms): 12 s (144 k-points) and 13 s (45 k-points) on 4 vCPUs.", "r²SCAN single point with band energies (10 atoms, 45 k-points, bands at 105 k-points): 12 s on 16 vCPUs (Intel Xeon).", "r²SCAN single point with band energies, 2 runs (10 atoms, 45 k-points): 6 s (bands at 10 k-points) and 13 s (bands at 66 k-points) on 4 vCPUs (AMD EPYC).", "r²SCAN+SOC single point with band energies (10 atoms, 45 k-points, with a search for the band edges over many further k-points): 32 s on 16 vCPUs (Intel Xeon).", "Together these used 15 vCPU-minutes."]}}